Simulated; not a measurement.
{"formula": "CeIr2Sn2", "space_group": "P4/nmm", "property": "magnetic ground state among collinear orders", "method": {"name": "r²SCAN", "program": "dft", "known_error": "On compounds of Ce, Yb and the actinides in our tests, it told rightly whether a magnet has a net moment or is an antiferromagnet in 29 of 41, and gave moments to 30 of 43 that have no magnetic order."}, "notes": ["The moments are spins alone, and a site's is that within a sphere whose radius is about 0.4 of its atom's shortest bond.", "The values with spin–orbit coupling rest on a further run, with no atom moved and the spins started along c. All the others leave it out. A small change in Ce's spin doesn't show that the coupling matters little.", "r²SCAN leaves the 4f electron of trivalent Ce at the Fermi level, which can make an insulator a metal. A partly filled 4f shell has several states in r²SCAN, and a calculation can end in one that is up to 0.1 eV per atom above the lowest.", "r²SCAN can give a metal moments that are too large, or that the real one lacks, and can choose the wrong order.", "The moment on Ce is the spin alone, without the orbital moment, which opposes the spin and is usually larger."], "caution": "Some of these results are doubtful; see the notes after them.", "values": {"magnetic_order": "antiferromagnetic", "kind_of_order_is_decided_in_this_method": false, "net_moment_μB_per_formula_unit": 0.0, "site_moments_μB": {"Ce": [0.98, -0.98]}, "with_spin_orbit": {"sizes_of_spin_moments_μB": {"Ce": 0.96}}, "without_it_on_the_same_k_points": {"sizes_of_spin_moments_μB": {"Ce": 0.98}}, "list_of_orders": [{"order": "the ground state's order (spins opposed in half of the Ce–Ce pairs at 4.46 Å, 1/4 at 6.27 Å and 3/8 at 6.30 Å)", "energy_meV_per_magnetic_atom": -2.5}, {"order": "spins opposed in half of the Ce–Ce pairs at 4.46 Å, half at 6.27 Å and 3/4 at 6.30 Å", "energy_meV_per_magnetic_atom": -1.2}, {"order": "spins opposed in all of the Ce–Ce pairs at 4.46 Å, half at 6.27 Å and 1/4 at 6.30 Å", "energy_meV_per_magnetic_atom": -1.0}, {"order": "spins opposed in none of the Ce–Ce pairs at 4.46 Å, none at 6.27 Å and half at 6.30 Å", "energy_meV_per_magnetic_atom": -0.3}, {"order": "parallel spins", "energy_meV_per_magnetic_atom": 0}]}, "structure": {"origin_choice": 2, "cell": {"a": 4.457, "c": 10.874}, "sites": [["Ce", "2c", 0.25, 0.25, 0.2494], ["Ir", "2a", 0.75, 0.25, 0], ["Ir", "2c", 0.25, 0.25, 0.6335], ["Sn", "2b", 0.75, 0.25, 0.5], ["Sn", "2c", 0.25, 0.25, 0.8701]], "relaxed_in": "r²SCAN", "starting_structure": "a calculated one from the Materials Project"}, "ground_state": {"method": "r²SCAN", "program": "dft", "energy_above_hull_meV_per_atom": 29}, "notes_on_the_results": {"notes": ["By their coarse meshes of k-points, the list's energies can be several meV off.", "The magnetic order is undecided, since the lowest states are too close to rank with confidence. One of them has a net moment of 1.0 μB per formula unit, and the values are for another. Spins are opposed in half of the Ce–Ce pairs at 4.46 Å and in 1/4 at 6.27 Å. The spins form (110) layers 3.2 Å apart, two up and two down.", "This is the lowest state found from eight collinear starts. The list's distances and energies, per Ce, are from rougher runs with fewer k-points, on the structure relaxed from parallel spins. With the full k-points, and relaxed only where that promised a gain, this state lies 2.3 meV per Ce below parallel spins. Relaxing this order promised next to no gain, so its structure is the one to which the parallel start relaxed. The list leaves out further states, from +1.6 up."]}}